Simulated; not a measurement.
{"formula": "Y7Rh2Se2", "space_group": "Imm2", "property": "plasma frequency and Fermi velocity", "method": {"name": "r²SCAN", "program": "The DFT code and BoltzTraP2 26.3.1", "known_error": "In our tests on 28 metals, its plasma frequencies missed the measured ones by 13% in the median and were mostly too high, most of all in the magnets Fe and FeSn, at 1.7 and 2.6 times the measured."}, "notes": ["BoltzTraP2 interpolated the bands from 920 irreducible k-points. The sums over the Fermi surface are at 300 K, without spin–orbit coupling. The plasma frequency is Drude's, unscreened. All electrons are taken to have one mean free path λ, which isn't calculated. Correlations that make electrons heavier are left out."], "values": {"plasma_frequency_eV": 1.44, "rms_fermi_velocity_1e5_m_per_s": 1.92, "resistivity_times_mean_free_path_1e-16_ohm_m2": 50.7, "lowest_plasma_frequency_eV": 0.85, "highest_plasma_frequency_eV": 2.04, "resistivity_times_mean_free_path_along_best_axis_1e-16_ohm_m2": 28.2, "resistivity_times_mean_free_path_along_worst_axis_1e-16_ohm_m2": 107}, "structure": {"cell": {"a": 3.895, "b": 15.289, "c": 9.289}, "sites": [["Y", "2a", 0, 0, 0], ["Y", "4d", 0, 0.1232, 0.404], ["Y", "4d", 0, 0.3169, 0.6152], ["Y", "4d", 0, 0.3612, 0.2512], ["Rh", "4d", 0, 0.2415, 0.9206], ["Se", "2a", 0, 0, 0.653], ["Se", "2b", 0, 0.5, 0.7516]], "relaxed_in": "r²SCAN", "starting_structure": "a calculated one, made by putting other elements into a structure from the Materials Project or the Crystallography Open Database and relaxing it with the learned potential PET-OMat"}, "ground_state": {"method": "r²SCAN", "program": "dft", "energy_above_hull_meV_per_atom": 14, "magnetic_order": "none"}, "notes_on_the_results": {"notes": ["The plasma frequency is 2.04 eV along a, 1.16 along b and 0.85 along c, with a root mean square of 1.44. On their own k-mesh, these sums have 0.54 states per eV and atom at the Fermi level.", "The resistivity times λ is 28.2 × 10⁻¹⁶ Ω m² along a, 69.2 along b and 107 along c, with a harmonic mean of 50.7."]}, "run_times": {"this_property": ["r²SCAN single point with band energies, 7 runs (11 atoms, 192 k-points): from 9 s (bands at 60 k-points) to 62 s (bands at 920 k-points) on 16 vCPUs (AMD EPYC), summing to 4.8 min.", "BoltzTraP2, band interpolation and Boltzmann transport, 4 runs (11 atoms, 9 bands): from 3 s (60 irreducible k-points) to 7 s (920 irreducible k-points) on 4 vCPUs (AMD EPYC), summing to 16 s.", "Together these used 77 vCPU-minutes."]}}